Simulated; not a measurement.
{"formula": "V12CoAl3", "space_group": "Pmmm", "property": "a calculation that gave no result", "of": {"calculation": "a slab", "settings": {"faces": 3, "most_electrons": 2100, "hybrid_electrons": 1200, "states": true, "thickness": 12, "hybrid": false}, "face": "(1 0 0)", "cut": "2 of 2"}, "method": {"name": "a slab, for the crystal as relaxed in r²SCAN", "program": "dft"}, "notes": ["The remaining notes are on the crystal's structure and ground state.", "r²SCAN puts the magnetic metals Cr, Fe and Co too low in energy beside many of their compounds, so one that has been made can seem unstable, most of all where that element is among its competing phases."], "caution": "Some of these results are doubtful; see the notes after them.", "structure": {"cell": {"a": 4.72, "b": 4.719, "c": 9.535}, "sites": [["V", "2m", 0, 0.2559, 0], ["V", "2n", 0, 0.2386, 0.5], ["V", "2s", 0.5, 0, 0.1145], ["V", "2s", 0.5, 0, 0.3675], ["V", "4x", 0.257, 0.5, 0.2417], ["Co", "1f", 0.5, 0.5, 0], ["Al", "1h", 0.5, 0.5, 0.5], ["Al", "2q", 0, 0, 0.2489]], "relaxed_in": "r²SCAN", "starting_structure": "a calculated one from the Alexandria database"}, "ground_state": {"method": "r²SCAN", "program": "dft", "energy_above_hull_meV_per_atom": 79, "magnetic_order": "antiferromagnetic", "kind_of_order_is_decided_in_this_method": false}, "notes_on_the_results": {"notes": ["Those differ slightly, which adds to the error of any difference between the runs, and can by itself fail a check.", "The slab of (1 0 0) gave no values. A run needed more time or memory than it was given.", "The remaining notes are on the crystal's structure and ground state.", "The magnetic order is undecided, since the lowest states are too close to rank with confidence. DFT often gives a metal weak moments that the real one lacks, so this one's may not be real."]}, "run_times": {"this_calculation": ["The learned potential PET-OMat, first guess at the structure, which DFT may not use (16 atoms): 7 s on 4 vCPUs (AMD EPYC).", "The learned potential PET-OMat, screening and relaxations of candidate slabs, 3 runs (at most 96 atoms): from 63 s (1 face) to 3.2 min (15 faces) on 16 vCPUs, summing to 5.4 min.", "r²SCAN relaxation in a fixed cell, with its SCF unconverged, 6 runs (spin-polarised, cell with vacuum): from 32 min (32 atoms, 64 k-points, 3 steps) to 4.3 h (96 atoms, 16 k-points) on 16 vCPUs, summing to 15 h.", "r²SCAN relaxation in a fixed cell, 2 runs (spin-polarised, cell with vacuum): 2.1 h (32 atoms, 64 k-points, 5 steps) and 4.2 h (48 atoms, 32 k-points, 8 steps) on 32 vCPUs (Intel Xeon).", "r²SCAN single point, 8 runs (spin-polarised): from 62 s (16 atoms, 1,008 k-points) to 25 min (64 atoms, 81 k-points, cell with vacuum) on 16 vCPUs, summing to 64 min.", "r²SCAN relaxation in a fixed cell, 2 runs (spin-polarised, cell with vacuum): 4.1 min (48 atoms, 32 k-points, 9 steps) and 12 min (64 atoms, 36 k-points, 5 steps) on 16 vCPUs (AMD EPYC).", "r²SCAN relaxation in a fixed cell, out of memory, 2 runs (96 atoms, 16 k-points, spin-polarised, cell with vacuum): 5 to 10 s each on 32 vCPUs (Intel Xeon).", "Together these used 463 vCPU-hours."]}}